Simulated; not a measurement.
{"formula": "MgZr2Au6", "space_group": "C2/m", "property": "relaxed structure and formation energy", "method": {"name": "r²SCAN", "program": "our DFT code", "known_error": "On alloys and other crystals with few anions or none in our tests, it missed measured formation enthalpies by 0.05 eV per atom and volumes by 1.5% on average. Its competing phases and elements may have used any of our builds. Put on one zero, their energies agreed within 0.13 meV per atom in nine of ten, but about one magnetic run in fifty ended in another state."}, "notes": ["A learned potential took the relaxation's first steps, and DFT finished it. No distortion of lower symmetry was looked for, except any that an order of spins or orbitals brings, so the crystal may be unstable against one.", "The values with spin–orbit coupling rest on a further run, with no atom moved. All the others leave it out. In our tests on six compounds, our DFT code and VASP differed by 0.01 eV per atom on average in the coupling's effect on the formation energy.", "The hull is built from a list of measured and predicted phases of these elements, in the same method. Most of those were relaxed by a learned potential and then loosely by DFT, which in a few left the potential's cell as it was.", "In our tests the cohesive energies of 22 transition metals missed by 0.4 eV per atom on average, and a compound carries its elements' errors in proportion.", "The states at the Fermi level are averaged over about 0.1 eV.", "A label such as Au1 counts that element's sites, in the structure's order.", "The formation energy is relative to hcp Mg, ω-Zr (lower in r²SCAN than its usual form) and fcc Au.", "Our list of phases has no other structure of this formula, so none was compared."], "structure": {"cell": {"a": 4.99, "b": 15.333, "c": 5.003, "beta": 119.56}, "sites": [["Mg", "2a", 0, 0, 0], ["Zr", "4h", 0, 0.1624, 0.5], ["Au", "4i", 0.331, 0, 0.6717], ["Au", "8j", 0.1672, 0.3334, 0.8318]], "relaxed_in": "r²SCAN", "before_relaxation": {"source": "a calculated one from the Alexandria database", "space_group": "C2/m", "cell": {"a": 5.039, "b": 15.413, "c": 5.046, "beta": 119.5}, "sites": [["Mg", "2a", 0, 0, 0], ["Zr", "4h", 0, 0.1626, 0.5], ["Au", "4i", 0.3306, 0, 0.672], ["Au", "8j", 0.1669, 0.3332, 0.8313]]}}, "values": {"formation_energy_eV_per_atom": -0.589, "energy_above_hull_meV_per_atom": 35, "cohesive_energy_eV_per_atom": 4.33, "band_gap_eV": 0.0, "states_at_fermi_level_per_eV_per_atom": 0.38, "unenhanced_sommerfeld_coefficient_mJ_per_K2_per_mol_of_atoms": 0.89, "density_g_per_cm3": 13.85, "volume_Å3_per_atom": 18.5, "magnetic_order": "none", "formation_energy_with_spin_orbit_eV_per_atom": -0.612, "band_gap_with_spin_orbit_eV": 0.0, "states_at_fermi_level_with_spin_orbit_per_eV_per_atom": 0.38, "dimensions_of_bonding": 3, "is_polar": false, "nearest_neighbours_Å": {"Mg–Au": 2.85, "Zr–Au": 2.87}, "neighbours": {"Mg": "10 Au at 2.85 to 2.93 Å", "Zr": "10 Au at 2.87 to 2.99 Å, 2 Mg at 3.53 Å and 2 Zr at 3.67 Å", "Au1": "3 Mg (1 at 2.85, 1 at 2.90 and 1 at 2.92 Å), 5 Au (1 at 2.86, 1 at 2.87 and 3 at 2.94 Å) and 2 Zr at 2.87 Å", "Au2": "4 Zr at 2.87 to 2.99 Å, 5 Au at 2.89 to 2.95 Å and 1 Mg at 2.93 Å"}, "lowest_mixture_of_other_formulas": [{"formula": "MgZrAu4", "space_group": "Cmmm", "share_of_atoms": 0.667, "formation_energy_eV_per_atom": -0.618, "structure_is_by_analogy": true}, {"formula": "ZrAu2", "space_group": "I4/mmm", "share_of_atoms": 0.333, "formation_energy_eV_per_atom": -0.637, "structure_is_from": "the Materials Project"}], "energy_above_that_mixture_meV_per_atom": 35}, "notes_on_the_results": {"notes": ["No lower state came from starting with parallel or opposed spins."]}, "run_times": {"relaxation_and_ground_state": ["The learned potential PET-MAD, first guess at the structure, which DFT may not use (9 atoms): 12 s on 4 vCPUs (Intel Xeon).", "Our DFT code, r²SCAN single point, 6 runs (9 atoms): from 14 s (192 k-points, light settings) to 35 s (192 k-points, spin-polarised, light settings) on 4 vCPUs (AMD EPYC), summing to 2.3 min.", "Our DFT code, r²SCAN single point, 5 runs: from 14 s (9 atoms, 600 k-points) to 20 s (18 atoms, 96 k-points, spin-polarised, light settings) on 16 vCPUs (AMD EPYC), summing to 83 s.", "Our DFT code, r²SCAN relaxation (9 atoms, 240 k-points, 5 steps): 13 s on 16 vCPUs (AMD EPYC).", "Our DFT code, r²SCAN single point with band energies (9 atoms, 320 k-points, bands at 432 k-points): 15 s on 16 vCPUs (AMD EPYC).", "Our DFT code, r²SCAN single point with density of states (9 atoms, 120 k-points, 960-point k-mesh for the density of states): 11 s on 16 vCPUs (AMD EPYC).", "Our DFT code, r²SCAN+SOC single point with density of states (9 atoms, 120 k-points, 960-point k-mesh for the density of states): 42 s on 16 vCPUs (AMD EPYC).", "Together these used 54 vCPU-minutes."]}}